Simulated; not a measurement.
{"reaction": "[VO₂(OH)₂]⁻ + H₃PO₄ ⇌ [VO₂(H₂PO₄)(OH)]⁻ + H₂O", "what": "Exchange of hydroxide, oxide or water for H₃PO₄, to give V(V) with 1 × phosphate, at a net charge of −1", "ligand": {"name": "phosphate", "as_a_neutral_molecule": "H₃PO₄", "SMILES_without_its_movable_protons,_and_with_its_donors_numbered": "[O-:1]P([O-:2])([O-:3])=[O:4]"}, "about": "An equilibrium in water at 25 °C and infinite dilution, of the sort that decides what wet etches, cleans and polishes dissolve and keep in solution. A complex here has one central atom, and is given in its lowest form found, with whatever number of bound waters that has. Ions and ligands are crossed to fill series, so many of these species would really precipitate, polymerise or react further, or form too slowly to be seen, and none of that is considered.", "series": ["Exchange of hydroxide, oxide or water for H₃PO₄, to give M(V) with 1 × phosphate, at a net charge of −1", "Exchange of hydroxide, oxide or water for L, with a charge of 0, to give V(V) with 1 × L, at a net charge of −1", "Exchange of hydroxide, oxide or water for H₃PO₄, to give V(V) with n × phosphate, at a net charge of −1", "Exchange of hydroxide, oxide or water for H₃PO₄, to give V(V) with 1 × phosphate, at a net charge of q"], "method": {"solvent": "There are two models of the water, both inside a continuum. The fuller one gives each solute 12 explicit outer waters, beyond any that are bound to its centre. The other has no outer waters. The continuum has no hydrogen bonds, and hydrates small or highly charged ions too weakly, so without outer waters a reaction that neutralises charge is often too favourable by many powers of ten.", "structures": "The learned potential OrbMol-v2, with a cheap continuum and corrections from DFT, searched the number of bound waters, the donors, the protons' places, the shape and the conformation. The lowest forms were then relaxed in B3LYP-D4 by PySCF, in C-PCM water with SMD's radii, with def2-SVP on H to F, def2-TZVP on heavier atoms (less the main groups' f functions), and diffuse functions on N, chalcogens and halogens. They were ranked by their free energy in ωB97M-V, the main method, less 8 kJ/mol for each bound water, which is our estimate of its gain from outer waters. The lowest was given outer waters, as were any close second and any likely form with one or two more bound waters, which may last only among outer ones. The lowest of those was then taken, by that method and the potential's vibrations, or by DFT's own where those were in doubt. It's used in every method. The model with no outer waters uses the form from which that cluster was begun, which needn't be its own lowest. Except under its clusters, a species is described below as it is with no outer waters.", "outer_waters": "The learned potential searched about 250 arrangements of the outer waters on that form, and B3LYP-D4 relaxed the whole of the likeliest cluster in which the solute keeps its protons and ligands. Its vibrations are from one-sided differences of DFT's forces, less the potential's estimate of their anharmonic error. A solute X has the chemical potential of X(H₂O)₁₂, less that of (H₂O)₁₂ at a twelfth of the liquid's concentration. One minimum so stands for the liquid's many arrangements. Bound waters may come off as it relaxes, which leaves more than 12 outer ones, and those further ones are subtracted at water's own chemical potential. The solute's conformation isn't searched again among the waters, so it may keep an inner hydrogen bond that they would really open. A free ligand, or an ion with only water's ligands, usually has the mean of two or three independent searches. Any CCSD(T) value with outer waters is ωB97M-V's, plus what CCSD(T) changes in the reaction without them, in which each proton is for this counted as H₃O⁺ less H₂O. There is none if a species has another form among the waters.", "free_energies": "All methods share the terms for nuclear motion: a rigid rotor with B3LYP-D4's unscaled harmonic vibrations, from differences of its forces, with Grimme's free-rotor entropy for modes under about 100 cm⁻¹. Small imaginary wavenumbers, which waters' nearly free turns often give, count as real. The terms include the spin's multiplicity and the symmetry number, which for a complex and its clusters is that of its donors on the nearest ideal polyhedron, halved if it's chiral and its ligand isn't. A linear complex has the whole molecule's, if that is larger. Other forms, conformers and orbital degeneracy aren't counted. Solutes are at 1 mol/L, and water is the pure liquid.", "stand_ins": "So it searched again, with a closed-shell element standing in for the centre, for the forms and outer waters of [VO₂(OH)₂]⁻, and for the forms and outer waters of [VO₂(H₂PO₄)(OH)]⁻. DFT relaxed both results with the real element, and the second was taken if it was clearly lower or a new form.", "energies": "Final energies are single points by PySCF, in the def2-TZVPD basis with density fitting, in SMD's continuum of water at 25 °C, with SMD18's radii for Br and I and at least 2 Å for each metal. Elements past Kr have def2's scalar-relativistic core potentials, and there is no other relativity, no spin–orbit coupling and no counterpoise correction. The second continuum is C-PCM, with 1.2 times the van der Waals radii (1.32 Å for H, and at least 2.4 Å for metals) and no surface tensions. The values in a vacuum are on the same structures. There most ions with two or more negative charges don't bind their last electrons, which only the basis holds in. CCSD(T) is a composite estimate of its basis limit in a vacuum, with ωB97M-V's solvation energy added: Hartree–Fock in quadruple zeta, MP2's correlation extrapolated from triple and quadruple zeta (both by PySCF), and Psi4's DLPNO-CCSD(T) less its local MP2 in triple zeta, with its normal cut-offs, but for a tight one on pairs and looser ones on triples. The bases are jun-cc-pV(n+d)Z for H, B to F and Al to Cl, cc-pwCVnZ for the d block, and aug-cc-pwCVnZ less its highest diffuse shell for the heavier p block, with core potentials from Cu on. The d block's outer cores and the heavier p block's d shells are correlated, and other cores are frozen. On 14 small reactions of ours, the local approximation was 0.014 eV (0.6% of their mean size) from canonical CCSD(T) on average, and at most 0.04 eV (3%), and bound every complex a little too weakly. The local approximation can err more for a metal's oxo ions than for other species. On seven such reactions it was within 0.04 eV of canonical CCSD(T) for four, and off by 1.0, 2.2 and 2.3 powers of ten for the rest, the last being for HMnO₄'s pKa with no outer waters, which it puts at −2.0 against the canonical −4.3 (about 50% off).", "water": "With outer waters, a water molecule's chemical potential is the step from (H₂O)₁₂ to (H₂O)₁₃, by the means of about 16 searches of each. Without them, it's that of one molecule in the continuum, at 55.34 mol/L.", "properties": "Charges, spins and Wiberg's bond orders are of ωB97M-V's orbitals in SMD, in intrinsic atomic orbitals that are built on the free atoms' Hartree–Fock orbitals. The frontier levels are that calculation's too, where the lowest empty one is often a diffuse state, and the dipole is about the centre of mass.", "tests": "Of 464 species that were searched again with twice the starts, 13 came out over 14 kJ/mol lower with outer waters, which is 2.5 powers of ten in a constant, and 13 as much higher. The largest fall was 25 kJ/mol. Of 925 searches of outer waters on ions that had several, 1 ended over 25 kJ/mol above their middle one, or the lower of two. Such a stray is left out, but wouldn't be noticed in a complex with a ligand, which nearly always has only one. In 189 reactions with no outer waters, ωB97M-V/def2-QZVPPD was 2.9 kJ/mol from the main method on average (4.2% of their free energies' mean size). In 189 reactions with no outer waters, ωB97M-V by Psi4 was 0.9 kJ/mol from the main method on average (1.3% of their free energies' mean size).", "runs": "The runs below include those on rival forms, whose warnings needn't apply to the forms that are used."}, "doubts": ["Some of these results are doubtful; see the notes after them."], "results": [{"model": "with 12 outer waters", "equation": "[VO₂(OH)₂]⁻ + H₃PO₄ ⇌ [VO₂(H₂PO₄)(OH)]⁻ + H₂O", "known_error": "We found too few measured constants of this sort to check it. As a rough guide, this is the check of our binding constants. Against 553 binding constants that were measured, or follow from measured constants, ωB97M-V's values with 12 outer waters were 2.5 powers of ten off on average (50% of their mean size), with a mean error of +1.8.", "scatter": "Independent searches of one solute's outer waters scatter by about 6 kJ/mol, which here is a standard deviation of about 1.3 in the value.", "log₁₀ K of exchange": {"ωB97M-V": 3.5, "PBE0-D3(BJ)": 2.7, "r²SCAN-D4": 1.3, "CCSD(T)": 4.4}, "agreement": "The 4 methods agree in sign, and span 3.1, or 89% of ωB97M-V's value. They share the structures and the model of the water, whose errors aren't in that spread."}, {"model": "with no outer waters", "equation": "[VO₂(OH)₂]⁻ + H₃PO₄ ⇌ [VO₂(H₂PO₄)(OH)]⁻ + H₂O", "known_error": "We found too few measured constants of this sort to check it. As a rough guide, this is the check of our binding constants. Against 553 binding constants that were measured, or follow from measured constants, ωB97M-V's values with no outer waters were 9.3 powers of ten off on average (185% of their mean size), with a mean error of +9.3.", "log₁₀ K of exchange": {"ωB97M-V": 4.6, "PBE0-D3(BJ)": 4.7, "r²SCAN-D4": 4.3, "LC-ωPBE-D3(BJ)": 5.1, "CCSD(T)": 5.5}, "agreement": "The 5 methods agree in sign, and span 1.2, or 26% of ωB97M-V's value. They share the structures and the model of the water, whose errors aren't in that spread.", "in_another_continuum": {"ωB97M-V in C-PCM": 5.7}}], "free_energy's_parts_kJ_per_mol": {"ωB97M-V energy in a vacuum": -122.0, "ωB97M-V SMD solvation": 76.4, "B3LYP-D4 nuclear motion, with spin and symmetry": 19.6, "total with no outer waters": -26.0, "ωB97M-V change to the model with outer waters": 6.3, "total with 12 outer waters": -19.7}, "species": [{"species": "[VO₂(OH)₂]⁻", "spin": "singlet", "coordination_number": 4, "shape": "tetrahedral", "bonds_to_the_centre": [{"donor": "O", "B3LYP-D4_lengths_Å": [1.628, 1.633], "ωB97M-V_bond_orders": [1.69, 1.68]}, {"donor": "OH", "B3LYP-D4_lengths_Å": [1.829, 1.829], "ωB97M-V_bond_orders": [0.76, 0.76]}], "ωB97M-V_charges_e": {"V": 1.43, "OH, on average": -0.47, "O, on average": -0.75}, "most_positive_proton": {"on": "O", "ωB97M-V_charge_e": 0.404, "B3LYP-D4_bond_length_Å": 0.971}, "ωB97M-V_levels_eV": {"highest filled": -10.254, "lowest empty": 0.835}, "ωB97M-V_dipole_D": 5.62, "ωB97M-V_SMD_solvation_energy_kJ_per_mol": -290.9, "CCSD_T1_diagnostic": 0.0321, "B3LYP-D4_zero_point_energy_kJ_per_mol": 84.0, "symmetry_number": 2, "searched": {"relaxations by the learned potential": 528, "constitutions ranked by DFT": 24, "forms that DFT began to relax": 11}, "its_clusters_with_outer_waters": [{"hydrogen_bonds_given_to_the_outer_waters": 2, "hydrogen_bonds_taken_from_them": 6, "ωB97M-V_charge_on_them_e": -0.19, "B3LYP-D4_bonds_to_the_centre_Å": {"O": [1.629, 1.656], "OH": [1.798, 1.811]}, "ωB97M-V_chemical_potential_less_that_with_no_outer_waters_kJ_per_mol": 3.6}, {"hydrogen_bonds_given_to_the_outer_waters": 2, "hydrogen_bonds_taken_from_them": 6, "ωB97M-V_charge_on_them_e": -0.18, "B3LYP-D4_bonds_to_the_centre_Å": {"O": [1.641, 1.649], "OH": [1.788, 1.813]}, "ωB97M-V_chemical_potential_less_that_with_no_outer_waters_kJ_per_mol": 5.6}, {"hydrogen_bonds_given_to_the_outer_waters": 2, "hydrogen_bonds_taken_from_them": 7, "ωB97M-V_charge_on_them_e": -0.22, "B3LYP-D4_bonds_to_the_centre_Å": {"O": [1.627, 1.655], "OH": [1.791, 1.824]}, "ωB97M-V_chemical_potential_less_that_with_no_outer_waters_kJ_per_mol": 5.6}]}, {"species": "H₃PO₄", "spin": "singlet", "the_ligands'_movable_protons_are_on": {"phosphoryl O": 3}, "most_positive_proton": {"on": "O", "ωB97M-V_charge_e": 0.447, "B3LYP-D4_bond_length_Å": 0.974}, "ωB97M-V_most_negative_donor's_charge_e": -1.07, "ωB97M-V_levels_eV": {"highest filled": -11.411, "lowest empty": 0.732}, "ωB97M-V_dipole_D": 5.22, "ωB97M-V_SMD_solvation_energy_kJ_per_mol": -77.8, "CCSD_T1_diagnostic": 0.0125, "B3LYP-D4_zero_point_energy_kJ_per_mol": 125.3, "symmetry_number": 1, "searched": {"relaxations by the learned potential": 176, "constitutions ranked by DFT": 1, "forms that DFT began to relax": 5}, "its_clusters_with_outer_waters": [{"hydrogen_bonds_given_to_the_outer_waters": 3, "hydrogen_bonds_taken_from_them": 3, "ωB97M-V_charge_on_them_e": 0.23, "ωB97M-V_chemical_potential_less_that_with_no_outer_waters_kJ_per_mol": -22.8}, {"hydrogen_bonds_given_to_the_outer_waters": 3, "hydrogen_bonds_taken_from_them": 5, "ωB97M-V_charge_on_them_e": 0.2, "ωB97M-V_chemical_potential_less_that_with_no_outer_waters_kJ_per_mol": -31.6}, {"hydrogen_bonds_given_to_the_outer_waters": 3, "hydrogen_bonds_taken_from_them": 4, "ωB97M-V_charge_on_them_e": 0.23, "ωB97M-V_chemical_potential_less_that_with_no_outer_waters_kJ_per_mol": -32.0}]}, {"species": "[VO₂(H₂PO₄)(OH)]⁻", "spin": "singlet", "coordination_number": 4, "shape": "tetrahedral", "bonds_to_the_centre": [{"donor": "phosphoryl O of H₂PO₄", "B3LYP-D4_lengths_Å": [1.882], "ωB97M-V_bond_orders": [0.55]}, {"donor": "O", "B3LYP-D4_lengths_Å": [1.618, 1.627], "ωB97M-V_bond_orders": [1.76, 1.69]}, {"donor": "OH", "B3LYP-D4_lengths_Å": [1.804], "ωB97M-V_bond_orders": [0.84]}], "ωB97M-V_charges_e": {"V": 1.44, "H₂PO₄": -0.65, "O, on average": -0.69, "OH": -0.41}, "the_ligands'_movable_protons_are_on": {"phosphoryl O": 2}, "most_positive_proton": {"on": "O", "ωB97M-V_charge_e": 0.44, "B3LYP-D4_bond_length_Å": 0.973}, "ωB97M-V_levels_eV": {"highest filled": -10.624, "lowest empty": 0.4}, "ωB97M-V_dipole_D": 3.47, "ωB97M-V_SMD_solvation_energy_kJ_per_mol": -261.4, "CCSD_T1_diagnostic": 0.0269, "B3LYP-D4_zero_point_energy_kJ_per_mol": 152.2, "symmetry_number": 1, "searched": {"relaxations by the learned potential": 440, "constitutions ranked by DFT": 64, "forms that DFT began to relax": 18}, "other_forms": [{"form": "[VO₂(HPO₄)(H₂O)]⁻", "spin": "singlet", "shape": "trigonal bipyramidal", "donors": {"phosphoryl O of HPO₄": 2, "O": 2, "H₂O": 1}, "the_ligands'_movable_protons_are_on": {"phosphoryl O": 1}, "free_energy_above_it_with_no_outer_waters_kJ_per_mol": {"ωB97M-V": 11.1, "PBE0-D3(BJ)": 15.9, "r²SCAN-D4": 12.3, "LC-ωPBE-D3(BJ)": 10.6}}, {"form": "[VO(HPO₄)(OH)₂]⁻", "spin": "singlet", "shape": "square pyramidal", "donors": {"phosphoryl O of HPO₄": 2, "OH": 2, "O": 1}, "the_ligands'_movable_protons_are_on": {"phosphoryl O": 1}, "free_energy_above_it_with_no_outer_waters_kJ_per_mol": {"ωB97M-V": 12.7, "PBE0-D3(BJ)": 13.5, "r²SCAN-D4": 6.2, "LC-ωPBE-D3(BJ)": 13.7}}], "B3LYP-D4_harmonic_wavenumbers_cm⁻¹": "30 53 98 158 205 234 247 275 317 333 354 360 400 462 479 503 583 665 698 843 886 938 961 1003 1037 1098 1237 3486 3748 3761", "B3LYP-D4_atoms_Å": "V 0.000 0.000 0.000; O -0.443 1.748 -0.539; P 0.055 3.151 -0.118; O 1.314 3.359 -1.077; O -0.928 4.250 -0.195; O 0.623 3.029 1.363; O 1.055 0.223 1.219; O 0.696 -0.803 -1.220; O -1.479 -0.888 0.526; H 1.704 4.250 -1.044; H 0.989 2.137 1.566; H -1.749 -0.789 1.455", "forms_compared_with_outer_waters": {"about": "Each is from its own search, and as DFT left it. Their free energies are by ωB97M-V and the learned potential's vibrations, and are unsure by about 10 kJ/mol. ", "forms": [{"form": "[VO₂(H₂PO₄)(OH)]⁻", "spin": "singlet", "shape": "tetrahedral", "donors": {"phosphoryl O of H₂PO₄": 1, "O": 2, "OH": 1}, "the_ligands'_movable_protons_are_on": {"phosphoryl O": 2}, "free_energy_kJ_per_mol": 0}, {"form": "[VO₂(HPO₄)(H₂O)]⁻", "spin": "singlet", "shape": "trigonal bipyramidal", "donors": {"phosphoryl O of HPO₄": 2, "O": 2, "H₂O": 1}, "the_ligands'_movable_protons_are_on": {"phosphoryl O": 1}, "free_energy_kJ_per_mol": 14}]}, "its_clusters_with_outer_waters": [{"hydrogen_bonds_given_to_the_outer_waters": 3, "hydrogen_bonds_taken_from_them": 10, "ωB97M-V_charge_on_them_e": -0.11, "B3LYP-D4_bonds_to_the_centre_Å": {"phosphoryl O of H₂PO₄": [1.851], "O": [1.632, 1.632], "OH": [1.781]}, "ωB97M-V_chemical_potential_less_that_with_no_outer_waters_kJ_per_mol": -26.6}], "the_first_cluster's_B3LYP-D4_atoms_Å": "V 0.000 0.000 0.000; O 0.325 1.818 -0.129; P 1.178 3.072 0.150; O 1.736 3.455 -1.269; O 0.398 4.178 0.790; O 2.386 2.689 1.073; O 1.101 -0.676 0.997; O 0.109 -0.672 -1.483; O -1.650 -0.199 0.640; H 2.244 4.350 -1.338; H 2.925 1.821 0.822; H -1.756 0.065 1.614; O 3.875 -0.044 -2.037; H 3.184 0.500 -2.482; H 3.453 -0.934 -1.996; O 2.913 5.718 -1.406; H 3.870 5.652 -1.262; H 2.550 6.163 -0.595; O -0.862 3.269 3.147; H -0.007 3.029 3.563; H -0.578 3.631 2.280; O 2.300 -2.356 -1.896; H 1.486 -1.823 -1.738; H 2.436 -2.846 -1.071; O 1.702 6.617 0.847; H 1.052 7.316 0.680; H 1.174 5.787 0.913; O -1.381 5.601 -0.816; H -0.840 5.886 -1.568; H -0.762 5.084 -0.256; O -1.750 0.620 3.148; H -1.551 1.585 3.085; H -0.896 0.242 3.472; O 0.824 -0.239 3.753; H 0.982 -0.453 2.808; H 1.217 0.656 3.860; O 3.588 0.539 0.589; H 2.842 -0.063 0.799; H 3.749 0.386 -0.384; O 1.665 1.280 -3.123; H 1.047 0.665 -2.684; H 1.647 2.081 -2.563; O -3.758 -1.250 -0.792; H -3.667 -2.211 -0.716; H -3.006 -0.888 -0.269; O 1.745 2.400 3.809; H 2.081 2.560 2.901; H 2.402 2.784 4.408"}], "notes_on_the_results": {"doubts": ["[VO₂(OH)₂]⁻: CCSD's T1 diagnostic is large, at 0.032, so CCSD(T) is less sure than usual."]}, "run_times": ["a search by a learned potential (OrbMol-v2, with a cheap continuum), with single points by B3LYP-D4 in C-PCM water in PySCF, 3 runs (3 to 13 atoms): 18 to 84 s each on 8 vCPUs (AMD EPYC).", "relaxation of the likeliest forms by B3LYP-D4 in C-PCM water, in PySCF, 5 runs (3 to 10 atoms): 17 to 136 s each on 4 vCPUs (AMD EPYC, Intel Xeon).", "a search by a learned potential (OrbMol-v2, with a cheap continuum), with single points and forces by B3LYP-D4 in C-PCM water in PySCF (16 atoms): 152 s on 8 vCPUs (AMD EPYC).", "a search by a learned potential (OrbMol-v2, with a cheap continuum and a closed-shell stand-in for the centre), with single points by B3LYP-D4 in C-PCM water in PySCF (13 atoms): 62 s on 8 vCPUs (AMD EPYC).", "a search by a learned potential (OrbMol-v2, with a cheap continuum and a closed-shell stand-in for the centre), with single points and forces by B3LYP-D4 in C-PCM water in PySCF (16 atoms): 234 s on 8 vCPUs (Intel Xeon).", "vibrations by B3LYP-D4 in C-PCM water, in PySCF, 3 runs (3 to 8 atoms): 5 to 113 s each on 4 vCPUs (AMD EPYC).", "def2-TZVPD single points in PySCF, in four functionals in SMD water, and in ωB97M-V also in C-PCM and a vacuum, 13 runs (3 to 18 atoms): 11 to 1,007 s each on 4 vCPUs (AMD EPYC, Intel Xeon).", "a search for forms with more bound waters by a learned potential (OrbMol-v2, with a cheap continuum), with single points by B3LYP-D4 in C-PCM water in PySCF, 2 runs (13 to 18 atoms): 42 to 59 s each on 8 vCPUs (Intel Xeon).", "a search of outer waters by a learned potential (OrbMol-v2, with a cheap continuum), 8 runs (43 to 48 atoms): 366 to 860 s each on 32 vCPUs (AMD EPYC, Intel Xeon).", "relaxation with outer waters by B3LYP-D4 in C-PCM water, in PySCF, 13 runs (43 to 48 atoms): 383 to 1,227 s each on 16 vCPUs (AMD EPYC, Intel Xeon).", "a search of outer waters by a learned potential (OrbMol-v2, with a cheap continuum), with a closed-shell stand-in for the centre, 5 runs (43 to 48 atoms): 455 to 974 s each on 32 vCPUs (AMD EPYC, Intel Xeon).", "vibrations with outer waters by B3LYP-D4 in C-PCM water, in PySCF, 8 runs (43 to 48 atoms): 1,465 to 2,607 s each on 32 vCPUs (AMD EPYC, Intel Xeon).", "def2-TZVPD single points in PySCF, in three functionals in SMD water, 8 runs (43 to 48 atoms): 518 to 1,375 s each on 16 vCPUs (AMD EPYC, Intel Xeon).", "a search by a learned potential (OrbMol-v2, with a cheap continuum), with single points and forces by B3LYP-D4 in C-PCM water in PySCF (21 atoms): 390 s on 16 vCPUs (Intel Xeon).", "relaxation of the likeliest forms by B3LYP-D4 in C-PCM water, in PySCF, 2 runs (15 to 18 atoms): 602 to 836 s each on 8 vCPUs (AMD EPYC, Intel Xeon).", "a search by a learned potential (OrbMol-v2, with a cheap continuum and a closed-shell stand-in for the centre), with single points and forces by B3LYP-D4 in C-PCM water in PySCF (21 atoms): 449 s on 16 vCPUs (AMD EPYC).", "vibrations by B3LYP-D4 in C-PCM water, in PySCF, 3 runs (12 atoms): 154 to 222 s each on 16 vCPUs (AMD EPYC)."]}